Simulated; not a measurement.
{"fragment": "RuCl3", "formula": "RuCl3", "face": "RuAl(100)", "about": "Part of a network of reactions for the thermal atomic layer deposition of RuAl on itself. The slab was cut from the crystal at rev-vdW-DF2's lattice (a = 2.993 Å), and is 8.8 Å thick, with its lowest 57% of atoms held and Al outermost. In rev-vdW-DF2 it had the lowest surface energy of 8 endings of 5 low-index faces that aren't polar, each in its smallest cell, at chemical potentials midway between those of the film's equilibria with its two neighbouring solids. In rev-vdW-DF2's tests of this slab with Cl, CO and an adatom, a finer k-mesh than the energies' moved an energy of adsorption by up to 0.02 eV (0.9%), a wider cell (where the site was the same) by 0.02 eV (0.9%), and more held layers by 0.02 eV (1.2%), where the percentages are of those energies' mean size.", "method": "Plane-wave PAW DFT. rev-vdW-DF2 made the structures and vibrations, from starts that learned potentials proposed, and r²SCAN+rVV10, optB88-vdW and RPBE are single points on those structures. optB88-vdW is close kin to rev-vdW-DF2, so their agreement shows little, and RPBE has no dispersion, so it binds large fragments too weakly. A star marks what is adsorbed. Each fragment is alone in its cell on a clean face, where a film that grows is crowded and rough. Energies are electronic, with no zero-point energy unless they say so. The slab is Al48Ru36, with its lowest 48 atoms held, in a cell of 1.07 nm² by 25 Å, with a dipole correction. Its k-mesh is 2×2 shifted for structures and 3×3 for energies, which are extrapolated from a Gaussian smearing of 0.2 eV. Each energy had a search for lower electronic states. rev-vdW-DF2's also tested for a magnet, and the other methods have spin only where it found one. Free molecules and solids were relaxed in rev-vdW-DF2 too, in cells and meshes of their own, and each method has one cutoff for them and the slab. Atoms count as bonded within 1.22 times the sum of their covalent radii plus 0.1 Å, and hollows of different stacking aren't told apart. Wavenumbers are with the slab held still, so by the reduced mass the stretch of a bond to one of its atoms is too low, by up to about half where that atom is much the lighter.", "search": "The learned potential PET-MAD relaxed 112 starts, which were made by docking it at random sites. It then tried 64 changes to the lowest. Another learned potential relaxed 144 more starts. DFT relaxed 4 of the proposed structures.", "known_errors": ["Against 9 binding energies of H, O and small molecules on Ru, Rh and Ir, derived from measurements, the mean absolute error was 0.33 eV (29% of the mean size) in rev-vdW-DF2, 0.49 (43%) in r²SCAN+rVV10, 0.33 (29%) in optB88-vdW and 0.29 (25%) in RPBE. In rev-vdW-DF2, all of them were too strong. RPBE's error is mostly that of NH₃ and two alkanes, which it binds too weakly or not at all. In rev-vdW-DF2, 7 differences between them of over 0.2 eV (0.61 on average) were 25% off, and 100% had the right sign. So rev-vdW-DF2 missed our pass mark (0.2 eV and 25%, with differences under 50% off and 85% right in sign). Trends between faces are barely tested. No measured case had a halogen, a precursor or a large ligand, or was on Mo or a compound.", "In all 26 whole reactions that were checked against tabulated enthalpies (of metal halides, carbonyls and RuO₄), all four methods put the way from the gaseous precursor to the film too far uphill, by a mean 1.6 to 1.9 eV a molecule (47% to 57% of the mean size). Their spread doesn't show this error, and how it's shared among the steps is unknown.", "A random 75 early fragments were searched again, about three times as hard and from another seed. In rev-vdW-DF2 that found a state over 0.1 eV lower (3% of a mean formation energy) in 6 of them, by at most 0.8 eV. The larger ones among them had had about 50 to 65 starts on PET-MAD, where later ones have 112."], "first_starts_that_became_something_else_on_PET-MAD": {"RuCl2* + Cl*": 48}, "adsorption_energy_eV": {"reaction": "RuCl3(g) → RuCl3*", "unpaired_electrons_in_the_gas": 3, "rev-vdW-DF2": -5.93, "r²SCAN+rVV10": -5.59, "optB88-vdW": -6.0, "RPBE": -4.74, "range": "1.26 eV, 23% of their mean size (0.41 eV without RPBE)", "signs": "agree"}, "formation_energy_eV": {"reaction": "Ru(solid) + 3 HCl(g) → RuCl3* + 1.5 H2(g)", "rev-vdW-DF2": -3.2, "r²SCAN+rVV10": -3.24, "optB88-vdW": -3.55, "RPBE": -2.54, "range": "1.01 eV, 32% of their mean size (0.35 eV without RPBE)", "signs": "agree"}, "desorption": {"about": "Whole, by detailed balance with an ideal gas, assuming that every collision sticks with no barrier, on 15 sites a nm². It may react sooner. The adsorbate's atoms vibrate harmonically on a rigid slab, with imaginary modes and those under 50 cm⁻¹ raised to that, which understates the entropy of what is loosely bound.", "°C": [200, 300, 400], "rev-vdW-DF2_zero_point_change_on_adsorbing_eV": 0.02, "free_energy_of_adsorption_at_10_Pa_eV": {"rev-vdW-DF2": [-4.49, -4.2, -3.92], "r²SCAN+rVV10": [-4.15, -3.86, -3.58], "optB88-vdW": [-4.56, -4.27, -3.99], "RPBE": [-3.3, -3.01, -2.73]}, "log10_rate_constant_per_s": {"rev-vdW-DF2": [-44.0, -33.2, -25.6], "r²SCAN+rVV10": [-40.4, -30.3, -23.1], "optB88-vdW": [-44.8, -33.8, -26.2], "RPBE": [-31.4, -22.8, -16.8], "range": [13.4, 11.0, 9.4], "range_without_RPBE": [4.4, 3.5, 3.1]}}, "in_rev-vdW-DF2": {"bonded": "Ru to 4 Al and 1 Ru; Cl to 1 Al (×3)", "bonds_to_the_slab_Å": {"Ru1–Al(s)": [2.46, 2.62, 2.66, 2.66], "Ru1–Ru(s)": [3.04], "Cl2–Al(s)": [2.29], "Cl3–Al(s)": [2.29], "Cl4–Al(s)": [2.27]}, "own_bonds_Å": {"Ru1–Cl2": 2.39, "Ru1–Cl3": 2.39}, "bader_charge_e": -2.99, "bader_charges_e": {"Ru1": -0.76, "Cl2": -0.72, "Cl3": -0.72, "Cl4": -0.8}, "work_function_eV": {"clean": 3.36, "with_it": 4.63}, "d_band_centre_of_the_bonded_atoms_when_clean_eV": -1.24, "largest_move_of_a_slab_atom_Å": 0.29, "wavenumbers_cm-1": "42 59 62 81 86 126 169 190 198 241 272 299", "poses_and_their_eV_above_it_on_the_structures_mesh": [["Ru to 4 Al and 1 Ru; Cl to 1 Al (×3)", 0.0], ["Ru to 4 Al; Cl to 1 Al (×2)", 0.34]], "structure_Å": "Ru1 0.00 0.00 1.74; Cl2 -0.50 2.24 2.39; Cl3 0.38 -2.27 2.39; Cl4 2.73 0.54 2.48; Ru(s) 0.12 0.02 -1.30; Al(s) -0.31 2.07 0.11; Al(s) -1.90 -0.38 0.23; Al(s) 0.52 -2.04 0.11; Al(s) 2.14 0.42 0.29"}, "doubts": ["Some of these results are doubtful; see the notes after them."], "notes_on_the_results": {"doubts": ["It is 0.34 eV higher in rev-vdW-DF2 in the lowest pose found with no bond past the usual limit.", "In DFT 1 of its 4 starts didn't stay whole, and the lowest of those became RuCl2* + Cl*, so this minimum may be a high and short-lived one, whose energy is no guide to how strongly the face binds it."]}, "run_times": ["a search for a fragment's poses with the learned potential PET-MAD (88 atoms): 345 s on 16 vCPUs (AMD EPYC).", "relaxations with a learned potential, and not DFT (88 atoms): 23 s on one shared H100.", "rev-vdW-DF2 relaxation of a slab, 5 runs (84 to 88 atoms): 28 to 380 s each on 16 vCPUs (AMD EPYC, Intel Xeon).", "rev-vdW-DF2 single point on a slab, with a search for lower electronic states, 3 runs (84 to 88 atoms): 19 to 194 s each on 16 vCPUs (AMD EPYC).", "r²SCAN+rVV10 single point on a slab, with a search for lower electronic states, 2 runs (84 to 88 atoms): 89 to 104 s each on 16 vCPUs (AMD EPYC).", "optB88-vdW single point on a slab, with a search for lower electronic states, 2 runs (84 to 88 atoms): 42 to 156 s each on 16 vCPUs (AMD EPYC, Intel Xeon).", "RPBE single point on a slab, with a search for lower electronic states, 2 runs (84 to 88 atoms): 21 to 35 s each on 16 vCPUs (AMD EPYC).", "rev-vdW-DF2 force constants of an adsorbate by finite differences in the DFT code (88 atoms): 286 s on 16 vCPUs (AMD EPYC)."]}